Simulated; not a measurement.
{"property": "formation energy and charge levels of a defect in a 2D semiconductor or insulator", "host": "monolayer MoS₂ (2H)", "formula": "MoS2", "defect": "the atoms of CH₂ on a site of S", "symbol": "CH₂_S", "series": ["Groups on a site of S, in monolayer MoS₂, with what is put in changing", "Monolayers with CH₂ on the site of an anion, with the host changing"], "method": "Plane-wave PAW DFT in our DFT code, on a free-standing monolayer that repeats only in its plane, with no symmetry and no vibrations. r²SCAN+rVV10 made 85 rough relaxations in a cell of 48 sites at one k-point, from different sites, remade bonds, random moves and net spins, and from the lowest neutral shapes among 120 relaxations in the learned potential PET-MAD and in another. r²SCAN+rVV10 relaxed the lowest few at each charge in the main cell of 108 sites at Γ, and HSE06, which has no dispersion here, relaxed the lowest few of those, and each charge's shape at the next. r²SCAN+rVV10 also tried HSE06's lowest. rev-vdW-DF2 relaxed only r²SCAN+rVV10's lowest, or failing that HSE06's. Each of these three functionals has its own lattice, which is held. Forces were brought under 0.025 eV/Å. The charges from −2 to +2 were tried. The screened hybrid is a single point on HSE06's structure. It is r²SCAN with a share of exact exchange that follows the sheet's calculated screening, from 6% at short range to 100% at long range. Spin–orbit coupling is only in the values that name it, which are single points with any moment along the normal. Each listed charge's lowest state in the main cell was tested by our DFT code's search for lower electronic states. A charged cell is corrected to a lone defect by our own form of the dielectric-slab correction (after Komsa and others, Phys. Rev. X 4, 031044), with r²SCAN+rVV10's static polarisabilities and the far atoms' potentials.", "lab_check_and_known_error": "This kind missed its lab check for levels, sites and ionisation energies, and passed it for the type of doping. The levels were measured by tunnelling in Mo and W dichalcogenides on substrates, while these sheets are free, and are themselves uncertain by 0.1 to 0.35 eV. With spin–orbit shifts added, HSE06's one-electron levels missed 21 measured depths by 0.30 eV on average (14% of the gap, against a mark of 10%), mostly by being shallower, and ordered 87% of clearly different pairs rightly. Its charge transition levels missed 12 by 0.29 eV (15%), the screened hybrid's by 0.27 (14%), and both ordered only 55% rightly. HSE06 had the measured type of doping in 24 of 26 cases, and the site, shape or spin in 10 of 14, some of them measured on thicker crystals, and two hosts' ionisation energies missed by 3% on average. Before doubtful measurements were set aside those were 25 of 29, 10 of 15 and, for three hosts, 6%. No formation energy was checked against a measurement. In r²SCAN+rVV10, and mostly in Mo and W dichalcogenides, a cell about twice as large moved formation energies and levels by 0.02 eV on average (under 1% of the mean energy or gap), though a shallow carrier's can move by 0.2. In that functional VASP repeated 49 formation energies to 0.02 eV on average (0.7% of their mean size), and 99 levels to under 0.01 eV (0.3% of the gap). In 59 cases from across this kind, a search with three times the starts found an HSE06 state that was over 0.1 eV lower (4% of a typical gap) at 10 of 195 charges, by up to 0.85 eV, though at none in a Mo or W dichalcogenide.", "definitions": "A defect counts as named while its guests stay near their sites and no other atom leaves its own by most of a bond. Other defects of the same atoms, such as swaps, weren't searched in full. Charge transition levels are thermodynamic, between the lowest shapes and spins found at each charge, and include the weakly screened energy of charging a sheet in vacuum. Of the band gaps, only the screened hybrid's and G₀W₀'s have that energy too, so a level just beyond another method's edge (a negative depth) can be inside a free sheet's gap. The screened hybrid's depths can be a few tenths of an eV too large, as its gap is mostly wider than G₀W₀'s and lacks spin–orbit coupling. A substrate or a dielectric would narrow the gap, and make donors and acceptors shallower. A carrier spreads over the cell if its mean weight on the outer half of the atoms is over 60% of that on all. A charge that is only such a carrier isn't counted, and a method that doesn't hold a charge has no value for its levels. A defect that is positive at mid-gap acts as a donor, and one that is negative as an acceptor, while a neutral one may still be a deep trap. There two charges are given where a level lies within 0.1 eV, and a neutral defect's spread carrier counts as given up. The screening length is 2π times the in-plane polarisability. One-electron levels are Kohn–Sham eigenvalues above that method's valence band, aligned by the far atoms with no charge correction. They're among the ten bands on either side of the last filled one, less those that spread over the cell. Without spin or spin–orbit coupling each holds two electrons. HSE06's solid reservoirs have r²SCAN+rVV10's cells, which are scaled to its own minimum unless they hold layers, chains or molecules. In a limit that is rich in one of the host's elements, the monolayer sets the other's, and no further compound is considered. A method in which the monolayer is unstable against its elements has no such limits. Heights count from the bent sheet, and nearest atoms are in Å from the defect's middle, with z along the normal. Moments are Hirshfeld's. A small v is a vacancy.", "notes": ["In r²SCAN+rVV10 the level to the charge +2 lies well inside the valence band, and isn't listed.", "At the charge +1, r²SCAN+rVV10 didn't hold a further hole at the defect.", "At the charge -2, r²SCAN+rVV10 didn't hold a further electron at the defect.", "In the screened hybrid the charge -1 is stable over less than 0.15 eV, which is within the method's error."], "host_values": {"lattice_constants_Å": {"HSE06": [3.15], "r²SCAN+rVV10": [3.172], "rev-vdW-DF2": [3.17]}, "bonds_in_HSE06_Å": {"Mo–S": [2.39]}, "band_gap_eV": {"HSE06": 2.22, "screened hybrid": 2.75, "r²SCAN+rVV10": 1.77, "rev-vdW-DF2": 1.73, "r²SCAN+rVV10 with spin–orbit coupling": 1.73, "G₀W₀ from r²SCAN, on HSE06's structure": 2.49}, "valence_band_from_the_vacuum_eV": {"HSE06": -6.38, "screened hybrid": -6.66, "r²SCAN+rVV10": -6.16, "rev-vdW-DF2": -6.16, "r²SCAN+rVV10 with spin–orbit coupling": -6.12}, "static_screening_length_in_r²SCAN+rVV10_Å": 42.2, "formation_energy_eV_per_formula_unit": {"HSE06": -2.92, "r²SCAN+rVV10": -2.78, "rev-vdW-DF2": -2.68}}, "formation_energy_when_neutral_eV": {"from graphite, H₂ gas and α-S": {"HSE06": 2.18, "r²SCAN+rVV10": 2.17, "rev-vdW-DF2": 2.19}, "on the two limits": "They are lower bounds, since a guest's own compounds with the host's elements may form first, which can raise them by several eV.", "Mo-rich, with C from graphite and H from H₂ gas": {"HSE06": 0.72, "r²SCAN+rVV10": 0.78, "rev-vdW-DF2": 0.85}, "S-rich, with C from graphite and H from H₂ gas": {"HSE06": 2.18, "r²SCAN+rVV10": 2.17, "rev-vdW-DF2": 2.19}}, "charge_with_the_Fermi_level_at_mid_gap": {"HSE06": "0", "screened hybrid": "0", "r²SCAN+rVV10": "0", "rev-vdW-DF2": "0"}, "charges_stable_within_the_gap": {"HSE06": [0], "screened hybrid": [0, -1]}, "charge_transition_levels": [{"transition": "(0/-1)", "from_the_vacuum_eV": {"HSE06": -3.9, "screened hybrid": -3.91}, "above_the_valence_band_eV": {"HSE06": 2.47, "screened hybrid": 2.75}, "below_the_conduction_band_eV": {"HSE06": -0.25, "screened hybrid": 0.01}}], "agreement_of_the_methods": "HSE06, r²SCAN+rVV10 and rev-vdW-DF2 agree on the sign of the formation energy from the elements, and span 0.02 eV, or 1% of the largest. HSE06, screened hybrid, r²SCAN+rVV10 and rev-vdW-DF2 agree on its charge at mid-gap. From the vacuum, the 2 functionals' (0/-1) levels span 0.01 eV, or 0% of HSE06's gap.", "states": [{"charge": 0, "method": "HSE06", "net_spin_μB": 0, "structure": "One C lies 0.30 Å inwards and 0.15 Å sideways from a site of S, with 2 H at 1.09 and 1.16 Å and 3 Mo at 2.14 (×2) and 2.29 Å. One H lies 0.13 Å outwards and 0.92 Å sideways from a site of S, with 1 C at 1.16 Å and 1 Mo at 1.87 Å. One H lies 0.71 Å outwards and 0.57 Å sideways from a site of S, with 1 C at 1.09 Å.", "Bader_charges_e": ["C -0.77", "H +0.01", "H +0.10"], "one_electron_levels_in_the_gap_eV": {"HSE06": [], "r²SCAN+rVV10 with spin–orbit coupling": []}, "nearest_atoms": ["C 0.19 -0.11 1.23", "H -0.74 0.42 1.67", "H 0.55 -0.32 2.24", "Mo -1.48 0.86 0.00", "Mo 0.06 -1.82 -0.04", "Mo 1.61 0.86 -0.04", "S -3.09 -0.05 1.54", "S -1.50 2.70 1.54", "S 1.62 -2.74 1.52", "S 3.18 -0.03 1.52", "S 0.05 -0.03 -1.61", "S 1.62 2.66 1.53", "S -1.49 -2.73 1.53", "Mo -3.09 -1.85 -0.01", "Mo 0.06 3.60 -0.01"]}, {"charge": -1, "method": "HSE06", "net_spin_μB": 1, "structure": "One C lies 0.27 Å inwards and 0.23 Å sideways from a site of S, with 2 H at 1.09 and 1.16 Å and 3 Mo at 2.14 (×2) and 2.26 Å. One H lies 0.15 Å outwards and 0.85 Å sideways from a site of S, with 1 C at 1.16 Å and 1 Mo at 1.86 Å. One H lies 0.73 Å outwards and 0.66 Å sideways from a site of S, with 1 C at 1.09 Å.", "largest_moments_μB": ["Mo 0.49", "Mo 0.13", "Mo 0.10", "Mo 0.08"], "Bader_charges_e": ["C -0.74", "H -0.00", "H +0.07"], "one_electron_levels_in_the_gap_eV": {"HSE06": ["1.66: up, filled, 68% on Mo, 29% on S", "0.21: down, filled, 69% on Mo, 29% on S"]}, "charge_correction_eV": 0.73, "nearest_atoms": ["C 0.18 -0.11 1.26", "H -0.74 0.43 1.68", "H 0.56 -0.33 2.26", "Mo -1.45 0.84 0.01", "Mo 1.57 0.88 -0.05", "Mo 0.02 -1.80 -0.05", "S -1.60 2.72 1.53", "S -3.16 0.03 1.53", "S 1.57 -2.72 1.52", "S 3.14 -0.01 1.52", "S 0.03 -0.02 -1.64", "S 1.54 2.68 1.53", "S -1.55 -2.68 1.53", "Mo 3.16 -1.82 -0.03", "Mo -0.02 3.63 0.00", "Mo -3.15 -1.80 0.00"]}], "lowest_neutral_shapes_of_the_search": [{"method": "r²SCAN+rVV10, roughly, in the small cell", "above_the_lowest_eV": 0.0, "net_spin_μB": 0, "structure": "One C lies 0.30 Å inwards and 0.15 Å sideways from a site of S, with 2 H at 1.09 and 1.15 Å and 3 Mo at 2.16 (×2) and 2.30 Å. One H lies 0.14 Å outwards and 0.91 Å sideways from a site of S, with 1 C at 1.15 Å and 1 Mo at 1.89 Å. One H lies 0.70 Å outwards and 0.59 Å sideways from a site of S, with 1 C at 1.09 Å."}, {"method": "r²SCAN+rVV10, roughly, in the small cell", "above_the_lowest_eV": 0.7, "net_spin_μB": 0, "structure": "One C lies 0.45 Å inwards from a site of S, with 1 H at 1.09 Å and 3 Mo at 2.11 Å. One H lies 1.26 Å beyond the sheet's outer plane of atoms, in line with a site of S along the normal, with 1 S at 1.36 Å. One H lies 0.64 Å outwards from a site of S, with 1 C at 1.09 Å."}], "run_times": ["r²SCAN+rVV10 single point in our DFT code (48 atoms): 16 s on 4 vCPUs (AMD EPYC).", "r²SCAN+rVV10 rough relaxations of the search, up to eight in turn, in our DFT code, 18 runs (50 atoms): 81 to 2,590 s each on 4 vCPUs (AMD EPYC, Intel Xeon).", "relaxations with a learned potential, and not DFT (50 atoms): 3 s on one shared H100.", "relaxations with the learned potential PET-MAD, and not DFT (50 atoms): 201 s on 16 vCPUs (AMD EPYC).", "r²SCAN+rVV10 single point in our DFT code, 3 runs (108 to 110 atoms): 28 to 236 s each on 16 vCPUs (AMD EPYC, Intel Xeon).", "r²SCAN+rVV10 relaxation in our DFT code, 12 runs (110 atoms): 72 to 715 s each on 16 vCPUs (AMD EPYC, AMD EPYC 9755, Intel Xeon).", "HSE06 single point in our DFT code (108 atoms): 13 s on one H200.", "HSE06 relaxation in our DFT code (110 atoms): 143 s on 16 vCPUs (AMD EPYC).", "HSE06 relaxation in our DFT code, 2 runs (110 atoms): 16 to 27 s each on one H100.", "HSE06 search for a lower electronic state in our DFT code, 2 runs (110 atoms): 51 to 57 s each on one H100.", "r²SCAN+rVV10 search for a lower electronic state in our DFT code (110 atoms): 842 s on 16 vCPUs (Intel Xeon).", "screened hybrid single point in our DFT code (108 atoms): 24 s on one H200.", "screened hybrid single point with a search for a lower electronic state in our DFT code, 2 runs (110 atoms): 54 to 121 s each on one H100.", "rev-vdW-DF2 single point in our DFT code (108 atoms): 30 s on 16 vCPUs (AMD EPYC).", "rev-vdW-DF2 relaxation with a search for a lower electronic state in our DFT code, 2 runs (110 atoms): 47 to 310 s each on 16 vCPUs (AMD EPYC, Intel Xeon).", "r²SCAN+rVV10 spin–orbit single point in our DFT code (108 atoms): 11 s on one H200.", "r²SCAN+rVV10 spin–orbit single point with a search for a lower electronic state in our DFT code (110 atoms): 19 s on one H100."]}